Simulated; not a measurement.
{"material": "amorphous SiO₂/largely crystalline HfO₂ with an oxide layer of 75% In and 25% Lu", "family": "dipole layers between amorphous silica and largely crystalline hafnia", "design": {"dopant": "In", "codopant": "Lu", "share": 25}, "added_cations_1e14_per_cm2": {"In": 5.44, "Lu": 1.81}, "method": "Learned potentials made this structure. NEP89 quenched the two films, and PET-MAD relaxed them, and then, with every mass set to 25 u, melted the middle of the stack at 5000 K, held it at 3200 K for 4.5 ps, cooled it to 1400 K in 9 ps and then to 100 K, and relaxed it. r²SCAN at 500 eV (PAW, Γ point, dipole correction) then relaxed it for up to 12 steps, towards 0.12 eV/Å. Atoms tagged 0 stayed where the potentials put them, and those tagged 2 moved as one body. The undoped stacks' and crystalline oxides' values were calculated beforehand in the DFT code, with the same PAW files. A threshold shift is the vacuum step of a blank, which is the same stack with a layer of HfO₂, less this stack's.", "check_against_measurements": "This method missed its check: for six elements, differences between mean shifts were 0.32 V off, where 0.25 was allowed and predicting no change gives 0.44. That supports a large change's direction, and not its size. The other quantities are unchecked. No measured shift was compared for In. No measured shift was compared for Lu.", "limits": "There is no silicon channel, gate metal or fixed charge, and the layer was put at the interface by hand. The potentials have no explicit long-range electrostatics. PET-MAD's energies favour large dipoles more than r²SCAN's do, so it probably exaggerates differences between layers. The slab's free faces can set its gap. The melt's height is fixed by an assumed volume for each oxide, which the added thickness mostly repeats.", "note": "This is one small glass. Its step scatters from glass to glass by 0.6 to 1.2 V, depending on the layer, so only the mean of many is a prediction. A state's shares are as the DFT code divides it among the atoms, and another division would give other shares.", "zero_of_the_shifts": "The blank only adds HfO₂ to HfO₂, which should shift nothing, yet its vacuum step lies 0.26 ± 0.05 V from that of the stack with no layer, for an unknown cause. So the zero of these shifts is unsure by about that much, and those from the blank were mostly more negative than the measured ones. This layer's mean shift is negative from the blank and positive from the stack with no layer, so the calculation doesn't show which way it moves a threshold.", "threshold_shift_of_all_cells_V": {"mean": -0.205, "standard_error": 0.072, "cells": 127, "mean_from_the_stack_with_no_layer": 0.057}, "r2SCAN": {"vacuum_step_hafnia_less_silica_eV": -1.922, "slab_gap_eV": 2.329, "highest_filled_state_shares": {"Si": 0.01, "O": 0.94, "Hf": 0.01, "In": 0.05, "Lu": 0.0}, "lowest_empty_state_shares": {"Si": 0.02, "O": 0.53, "Hf": 0.08, "In": 0.36, "Lu": 0.01}, "threshold_shift_V": 0.681, "largest_force_left_eV_per_angstrom": 0.078, "dopants": {"In": {"effective_coordination_number": 4.65, "oxygen_bond_angstrom": 2.135, "share_of_its_oxygens_on_Si": 0.3, "share_of_its_oxygens_on_Hf": 0.74}, "Lu": {"effective_coordination_number": 5.64, "oxygen_bond_angstrom": 2.24, "share_of_its_oxygens_on_Si": 0.54, "share_of_its_oxygens_on_Hf": 0.69}}, "Si_O_Si_bridges": 42, "oxygens_on_one_Si": 12, "O_O_bonds": 0}, "structure_from_the_learned_potentials": {"cell_angstrom": [10.5, 10.5, 29.0], "elements": "Si Si O O O O Si Si O Si Si Si O O Si O O O O O Si Si Si O Si Si O O Si Si O Si O O O O O Si Si O O O O O O O O O O O Si O Si O O O Si O O O Si O O O O O O O O Si Si O O O O O Hf Hf Hf O O O Hf O O O O O Hf O Hf O Hf O O O O Hf O O Hf O Hf Hf Hf O O Hf Hf O Hf O O O O O Hf O O O O O Hf Hf Hf O Hf O Hf O O O O O O Hf O O O O O Hf O Hf In O O O O O O O Lu In O O O In O In In Lu O In", "tags": "11101110100010000010101010011111000100001110011001001010010111100110010111211111121212222121212112221222111211222212111221212112221111222222112111111111111111111111", "positions_angstrom": [[2.88, 0.362, 12.653], [8.21, 1.006, 9.269], [1.949, 5.663, 9.546], [2.651, 1.291, 7.272], [3.164, 7.399, 12.908], [7.72, 10.355, 12.078], [4.431, 7.549, 11.875], [8.625, 1.405, 6.163], [7.637, 7.84, 13.025], [2.862, 2.906, 7.203], [1.826, 6.92, 8.556], [10.411, 3.842, 6.113], [3.692, 4.223, 16.496], [6.499, 3.457, 7.436], [7.624, 4.631, 7.48], [4.256, 3.054, 6.281], [7.015, 5.874, 6.656], [8.949, 10.359, 5.74], [5.454, 8.811, 12.195], [7.37, 8.236, 5.614], [9.31, 0.376, 11.823], [3.783, 0.12, 7.31], [2.455, 4.216, 10.012], [3.461, 9.398, 6.279], [7.064, 8.875, 11.882], [7.291, 8.768, 8.821], [8.755, 1.414, 7.806], [6.392, 1.268, 14.765], [4.884, 0.647, 14.742], [7.515, 3.976, 10.364], [3.939, 1.335, 15.892], [4.976, 4.602, 11.861], [2.096, 7.242, 5.41], [6.136, 8.044, 7.931], [7.091, 1.838, 5.677], [1.267, 3.307, 10.725], [9.135, 4.276, 7.026], [0.604, 6.722, 5.897], [6.324, 7.329, 6.467], [3.176, 3.6, 8.661], [2.445, 9.836, 13.848], [9.79, 1.957, 12.06], [7.796, 2.396, 9.992], [7.843, 4.937, 9.044], [9.776, 2.42, 5.531], [7.424, 8.208, 10.386], [1.655, 8.385, 9.305], [1.421, 3.504, 6.696], [3.222, 7.095, 7.732], [8.306, 4.604, 11.608], [3.409, 7.758, 6.254], [8.639, 8.682, 7.862], [7.803, 1.156, 15.569], [4.869, 7.239, 5.745], [3.883, 7.904, 10.41], [10.0, 7.893, 5.632], [8.78, 8.806, 6.213], [2.785, 10.188, 11.18], [7.026, 10.352, 9.069], [5.04, 4.043, 13.36], [0.71, 2.737, 12.161], [7.903, 2.45, 16.574], [3.455, 4.421, 11.276], [5.224, 0.85, 7.085], [3.758, 9.966, 8.771], [4.308, 0.91, 13.211], [5.931, 3.931, 10.754], [0.204, 5.249, 5.276], [0.657, 6.54, 7.514], [2.97, 9.15, 9.919], [5.748, 2.313, 6.564], [9.366, 0.29, 10.18], [4.085, 2.309, 18.827], [1.245, 2.383, 20.15], [8.016, 2.374, 23.718], [6.33, 2.501, 20.106], [10.436, 7.229, 15.842], [5.055, 4.291, 19.523], [7.931, 5.836, 17.507], [9.685, 5.229, 16.369], [6.739, 0.657, 18.354], [2.766, 5.879, 23.712], [5.141, 7.635, 19.431], [10.458, 2.377, 23.661], [1.906, 6.464, 15.192], [8.018, 5.873, 23.713], [2.76, 9.378, 23.716], [10.412, 7.63, 21.704], [9.163, 7.626, 23.291], [4.847, 6.94, 14.845], [6.576, 9.374, 22.191], [8.832, 4.417, 18.76], [9.164, 0.623, 23.293], [0.778, 5.856, 20.082], [7.689, 4.12, 21.902], [9.991, 6.715, 14.037], [9.188, 1.493, 14.749], [3.91, 0.625, 23.291], [5.162, 0.624, 21.706], [7.691, 0.622, 21.905], [10.367, 7.655, 19.591], [5.163, 7.623, 21.704], [3.91, 7.627, 23.288], [3.912, 4.126, 23.293], [0.309, 0.644, 19.549], [6.469, 9.231, 19.993], [0.576, 3.913, 13.329], [1.326, 5.879, 22.185], [3.285, 8.165, 14.924], [6.2, 5.926, 20.108], [6.576, 5.873, 22.19], [7.69, 7.625, 21.903], [5.162, 4.124, 21.708], [10.414, 0.625, 21.705], [1.213, 9.267, 20.021], [10.459, 5.878, 23.658], [2.714, 2.421, 17.069], [0.959, 9.051, 15.864], [1.504, 4.024, 17.974], [2.44, 7.629, 21.897], [2.441, 0.628, 21.9], [8.57, 7.21, 18.967], [6.575, 2.371, 22.191], [7.652, 2.651, 18.516], [1.324, 9.378, 22.186], [9.473, 9.653, 18.921], [5.129, 0.661, 19.539], [10.454, 9.378, 23.661], [1.327, 2.377, 22.188], [2.765, 2.378, 23.717], [8.559, 7.719, 16.503], [1.681, 0.708, 18.042], [9.441, 2.039, 19.148], [3.88, 5.907, 19.059], [5.201, 9.374, 23.659], [9.163, 4.122, 23.289], [5.207, 2.374, 23.665], [5.209, 5.878, 23.664], [8.012, 9.374, 23.724], [2.441, 4.127, 21.902], [6.28, 7.696, 17.772], [0.174, 3.998, 19.492], [10.413, 4.123, 21.703], [7.707, 9.216, 18.106], [1.376, 6.06, 13.1], [7.835, 10.138, 16.205], [6.966, 5.739, 15.729], [1.759, 1.576, 12.759], [1.175, 2.184, 15.752], [4.027, 9.48, 19.143], [4.964, 9.521, 15.056], [0.369, 6.52, 11.439], [0.563, 0.247, 14.584], [8.996, 6.433, 12.157], [6.389, 4.298, 18.051], [10.211, 9.998, 12.797], [3.403, 7.832, 16.969], [5.166, 4.886, 15.188], [5.31, 6.207, 11.855], [2.207, 9.2, 17.905], [10.093, 3.449, 15.31], [6.726, 7.901, 15.132], [0.891, 7.296, 17.87], [2.549, 5.842, 17.356]]}, "structure_after_r2SCAN": {"cell_angstrom": [10.5, 10.5, 29.0], "elements": "Si Si O O O O Si Si O Si Si Si O O Si O O O O O Si Si Si O Si Si O O Si Si O Si O O O O O Si Si O O O O O O O O O O O Si O Si O O O Si O O O Si O O O O O O O O Si Si O O O O O Hf Hf Hf O O O Hf O O O O O Hf O Hf O Hf O O O O Hf O O Hf O Hf Hf Hf O O Hf Hf O Hf O O O O O Hf O O O O O Hf Hf Hf O Hf O Hf O O O O O O Hf O O O O O Hf O Hf In O O O O O O O Lu In O O O In O In In Lu O In", "tags": "11101110100010000010101010011111000100001110011001001010010111100110010111211111121212222121212112221222111211222212111221212112221111222222112111111111111111111111", "positions_angstrom": [[2.962, 0.33, 12.537], [8.219, 0.984, 9.252], [2.006, 5.668, 9.528], [2.651, 1.291, 7.272], [3.205, 7.351, 12.71], [7.797, 10.305, 12.033], [4.508, 7.492, 11.722], [8.625, 1.405, 6.163], [7.709, 7.79, 12.926], [2.862, 2.906, 7.203], [1.826, 6.92, 8.556], [10.411, 3.842, 6.113], [3.837, 4.118, 16.281], [6.499, 3.457, 7.436], [7.624, 4.631, 7.48], [4.256, 3.054, 6.281], [7.015, 5.874, 6.656], [8.949, 10.359, 5.74], [5.513, 8.752, 12.088], [7.37, 8.236, 5.614], [9.388, 0.298, 11.727], [3.783, 0.12, 7.31], [2.457, 4.211, 9.981], [3.461, 9.398, 6.279], [7.127, 8.838, 11.818], [7.291, 8.768, 8.821], [8.755, 1.414, 7.806], [6.503, 1.19, 14.511], [5.005, 0.557, 14.515], [7.466, 3.928, 10.312], [4.076, 1.252, 15.66], [4.994, 4.545, 11.733], [2.096, 7.242, 5.41], [6.136, 8.044, 7.931], [7.091, 1.838, 5.677], [1.28, 3.258, 10.613], [9.135, 4.276, 7.026], [0.604, 6.722, 5.897], [6.324, 7.329, 6.467], [3.176, 3.6, 8.661], [2.575, 9.806, 13.746], [9.866, 1.876, 11.931], [7.809, 2.36, 9.99], [7.843, 4.937, 9.044], [9.776, 2.42, 5.531], [7.48, 8.165, 10.341], [1.642, 8.37, 9.308], [1.421, 3.504, 6.696], [3.222, 7.095, 7.732], [8.152, 4.539, 11.627], [3.409, 7.758, 6.254], [8.639, 8.682, 7.862], [7.923, 1.042, 15.27], [4.869, 7.239, 5.745], [3.959, 7.871, 10.27], [10.0, 7.893, 5.632], [8.78, 8.806, 6.213], [2.794, 10.119, 11.113], [7.026, 10.352, 9.069], [5.149, 3.94, 13.197], [0.769, 2.663, 12.044], [8.074, 2.358, 16.253], [3.415, 4.423, 11.283], [5.224, 0.85, 7.085], [3.758, 9.966, 8.771], [4.421, 0.851, 13.002], [5.851, 3.862, 10.558], [0.204, 5.249, 5.276], [0.657, 6.54, 7.514], [2.988, 9.101, 9.866], [5.748, 2.313, 6.564], [9.394, 0.223, 10.092], [4.207, 2.208, 18.54], [1.382, 2.275, 19.796], [8.167, 2.248, 23.354], [6.47, 2.376, 19.759], [10.531, 7.115, 15.606], [5.166, 4.16, 19.163], [8.022, 5.735, 17.275], [9.79, 5.142, 16.157], [6.873, 0.549, 18.014], [2.917, 5.753, 23.347], [5.256, 7.507, 19.082], [10.608, 2.251, 23.296], [2.012, 6.364, 14.952], [8.169, 5.747, 23.349], [2.91, 9.252, 23.351], [10.562, 7.504, 21.34], [9.313, 7.5, 22.926], [4.954, 6.841, 14.603], [6.726, 9.248, 21.826], [8.911, 4.298, 18.503], [9.314, 0.497, 22.928], [0.92, 5.729, 19.74], [7.839, 3.995, 21.537], [10.077, 6.65, 13.805], [9.296, 1.359, 14.454], [4.06, 0.499, 22.927], [5.312, 0.498, 21.342], [7.842, 0.496, 21.54], [10.501, 7.539, 19.259], [5.313, 7.497, 21.34], [4.06, 7.501, 22.924], [4.063, 4.0, 22.928], [0.452, 0.54, 19.197], [6.617, 9.117, 19.651], [0.627, 3.852, 13.181], [1.477, 5.753, 21.82], [3.406, 8.063, 14.702], [6.36, 5.796, 19.723], [6.727, 5.747, 21.825], [7.84, 7.499, 21.538], [5.312, 3.998, 21.343], [10.564, 0.499, 21.341], [1.365, 9.148, 19.677], [10.609, 5.752, 23.294], [2.829, 2.327, 16.792], [1.054, 8.938, 15.68], [1.6, 3.919, 17.645], [2.59, 7.503, 21.532], [2.592, 0.502, 21.535], [8.688, 7.116, 18.706], [6.726, 2.245, 21.827], [7.787, 2.534, 18.189], [1.474, 9.252, 21.821], [9.636, 9.535, 18.586], [5.267, 0.545, 19.19], [10.604, 9.252, 23.296], [1.477, 2.251, 21.823], [2.915, 2.252, 23.352], [8.686, 7.643, 16.272], [1.845, 0.6, 17.731], [9.596, 1.922, 18.764], [4.003, 5.794, 18.763], [5.351, 9.248, 23.294], [9.314, 3.996, 22.924], [5.357, 2.248, 23.3], [5.359, 5.752, 23.3], [8.162, 9.248, 23.359], [2.591, 4.001, 21.537], [6.408, 7.593, 17.441], [0.284, 3.882, 19.153], [10.563, 3.997, 21.338], [7.86, 9.104, 17.812], [1.426, 5.984, 12.846], [7.958, 10.03, 15.906], [7.111, 5.674, 15.474], [1.848, 1.539, 12.642], [1.249, 2.084, 15.528], [4.169, 9.367, 18.844], [5.082, 9.442, 14.856], [0.329, 6.383, 11.218], [0.656, 0.138, 14.433], [8.992, 6.347, 11.998], [6.495, 4.145, 17.686], [10.331, 9.894, 12.63], [3.55, 7.706, 16.738], [5.321, 4.794, 15.0], [5.368, 6.141, 11.702], [2.339, 9.087, 17.623], [10.162, 3.349, 15.091], [6.814, 7.841, 14.965], [1.02, 7.141, 17.576], [2.65, 5.727, 17.064]]}, "run_times": ["melt and quench of 2 cells with the learned potential PET-MAD, 64 runs (164 atoms): 2,206 to 5,253 s each on 4 vCPUs (AMD EPYC, Intel Xeon).", "r²SCAN relaxation, 128 runs (164 atoms): 121 to 874 s each on 16 vCPUs (AMD EPYC, Intel Xeon).", "HSE06 single point, 4 runs (164 atoms): 380 to 559 s each on 16 vCPUs (AMD EPYC)."]}